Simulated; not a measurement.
{"material": "amorphous W₆₈Ta₂₁Si₁₁", "family": "amorphous metals", "design": {"base": "W", "second": "Si", "second_percent": 11, "third": "Ta", "third_percent": 21, "fourth": null, "fourth_percent": 0}, "nominal_atomic_percent": {"Si": 11.0, "Ta": 21.0, "W": 68.0}, "method": "One cell of this glass, which learned potentials quenched from the melt and DFT then relaxed. One cell's values scatter about the glass's. So fast a quench leaves more disorder than a real glass has, and the composition may really crystallise or unmix. VASP then calculated the cells in r²SCAN at one k-point, without spin. A cell counts as relaxed if no force is over 0.15 eV/Å. For the moduli, our DFT code relaxed the atoms of this cell further, to a tolerance of 0.01 eV/Å, in r²SCAN at one k-point, at VASP's volume and with spin treated as in VASP. Atoms moved by up to 0.35 Å, so the moduli are of a slightly different structure from the other values'. Our DFT code then relaxed the atoms again under each of six strains, at ±1%. A cell gives no moduli if an atom then moves by over 0.15 Å. One k-point is coarse for a metal, so a finer mesh could move the moduli either way. The moduli are Voigt's averages, an upper bound. Neighbours are counted within the mean of their solid-angle shells, and their means are over the atoms. The mean bond length averages each kind of bond's median. The formation energy is from the elements' crystals and molecules, whose runs had their own cutoff and k-meshes, with no correction.", "check_against_measurements": {"summary": "Against measurements on amorphous metals, this method's mean error, and its root-mean-square error in a change, were: density 3% high and 9% (31 cases); Young's modulus 9% low and 17% (58 cases, and 2 with no value). Over amorphous materials of all sorts, they were 1% high and 2% for 50 bond lengths, and 1% high and 13% for 53 coordination numbers. No formation energy or thermal conductivity was compared. Magnetisations were compared almost only for alloys rich in Fe, Co and Ni. The spins start parallel, so a dilute alloy can keep a moment here and really be no ferromagnet, as Co₄₅Y₅₅ did, with 0.12 T. Moduli for which DFT relaxed the atoms under strain, as here, weren't compared with measurements. In those that were, a learned potential proposed how the atoms shift, which relaxes them less fully, and so gives stiffer values. So this record's method is probably further below measured moduli, on average, than that comparison shows.", "properties": {"density": {"bar": "missed, with an error in a change of 9%, against a bar of 5.5% and 80% for predicting no change", "least_change_taken_as_resolved": "10%"}, "Young's modulus": {"bar": "unchecked", "least_change_taken_as_resolved": "22%"}}}, "atoms_in_the_cell": {"Si": 11, "Ta": 22, "W": 70}, "density_g_per_cm3": 16.81, "youngs_modulus_gpa": 192.239, "mean_coordination": 12.641, "mean_bond_length_angstrom": 2.882, "formation_energy_ev_per_atom": 0.19, "bulk_modulus_gpa": 252.811, "shear_modulus_gpa": 69.993, "failures": [], "structure_from_the_learned_potential": {"cubic_cell_side_angstrom": 11.938, "positions_angstrom": {"Si": [[1.787, 8.989, 8.134], [7.951, 2.243, 7.003], [8.739, 5.387, 5.694], [1.915, 4.085, 4.509], [11.363, 2.324, 7.824], [0.591, 7.38, 3.718], [2.576, 11.937, 6.15], [7.558, 10.412, 5.456], [4.062, 3.088, 9.98], [4.651, 0.13, 1.33], [7.662, 8.785, 10.789]], "Ta": [[5.221, 5.512, 9.438], [6.782, 4.15, 1.821], [11.172, 9.5, 2.812], [3.177, 1.851, 4.38], [4.504, 2.53, 0.687], [7.448, 3.543, 4.549], [11.713, 4.643, 6.059], [11.09, 3.111, 10.311], [0.91, 11.349, 4.229], [1.582, 10.226, 0.96], [6.225, 10.643, 11.785], [5.485, 2.512, 5.918], [3.092, 9.405, 5.803], [0.04, 5.085, 2.769], [9.307, 11.9, 7.147], [10.103, 2.253, 5.426], [5.69, 0.913, 10.163], [10.144, 6.974, 4.301], [6.536, 0.116, 7.639], [9.97, 7.007, 7.257], [4.662, 4.403, 3.799], [1.191, 5.246, 11.816]], "W": [[10.952, 10.259, 11.581], [7.527, 0.903, 4.974], [9.535, 3.999, 7.672], [9.632, 4.196, 3.381], [0.461, 8.75, 5.773], [11.327, 0.167, 1.974], [8.856, 10.841, 1.297], [8.921, 3.598, 0.244], [5.006, 6.886, 2.103], [5.092, 11.639, 5.448], [4.119, 7.608, 7.971], [10.88, 0.285, 9.376], [2.238, 6.412, 5.321], [0.448, 8.064, 10.618], [8.367, 1.911, 9.621], [5.715, 1.747, 3.089], [6.937, 8.47, 1.375], [8.435, 11.213, 10.116], [10.448, 5.701, 11.724], [6.438, 3.616, 11.0], [9.997, 9.525, 5.69], [8.986, 6.25, 1.901], [1.505, 1.312, 8.959], [2.562, 6.041, 2.62], [9.675, 11.596, 4.096], [1.041, 6.667, 7.524], [6.701, 11.189, 2.807], [11.538, 2.89, 1.111], [11.028, 9.55, 8.38], [8.242, 9.502, 7.914], [5.805, 9.862, 9.295], [0.026, 11.686, 6.91], [1.882, 3.99, 8.908], [2.3, 3.514, 2.033], [3.475, 4.456, 6.674], [0.488, 0.651, 11.537], [0.251, 7.569, 1.269], [3.556, 11.185, 3.447], [2.639, 8.659, 3.181], [1.239, 2.157, 6.176], [6.08, 3.136, 8.424], [5.66, 9.058, 3.964], [7.352, 6.239, 11.641], [5.238, 7.754, 11.064], [3.754, 1.708, 7.644], [4.741, 6.938, 5.124], [3.649, 10.93, 8.205], [7.046, 7.316, 8.709], [7.225, 1.31, 0.5], [4.157, 5.143, 0.219], [9.645, 8.276, 0.562], [7.125, 6.27, 3.715], [3.245, 0.086, 11.078], [5.674, 9.284, 6.768], [8.436, 5.04, 9.645], [2.58, 6.541, 9.771], [8.855, 1.728, 2.547], [4.355, 9.568, 1.343], [2.784, 7.572, 0.452], [1.155, 10.698, 9.787], [11.455, 5.569, 9.198], [3.232, 9.273, 10.441], [9.687, 7.719, 9.836], [8.481, 9.012, 3.408], [1.997, 2.734, 11.344], [2.094, 0.943, 1.764], [9.8, 1.006, 11.809], [6.231, 5.336, 6.644], [7.673, 7.793, 5.804], [0.176, 2.301, 3.634]]}}, "structure_relaxed_by_dft": {"cubic_cell_side_angstrom": 11.923, "positions_angstrom": {"Si": [[1.797, 9.107, 8.124], [8.147, 2.492, 6.913], [9.58, 4.776, 5.47], [2.051, 4.333, 4.402], [11.422, 1.616, 7.741], [0.633, 7.157, 3.864], [2.571, 0.122, 6.018], [7.482, 10.484, 5.507], [3.828, 3.609, 9.596], [4.555, 0.162, 1.539], [7.747, 8.968, 10.9]], "Ta": [[5.437, 5.643, 9.26], [6.644, 4.16, 1.672], [11.063, 9.455, 2.895], [3.2, 2.019, 4.381], [4.433, 2.502, 0.656], [7.464, 3.87, 4.334], [0.167, 5.196, 5.87], [11.158, 2.981, 10.191], [0.684, 11.53, 4.319], [1.437, 10.244, 1.087], [5.979, 10.685, 11.82], [5.58, 2.83, 5.854], [3.043, 9.453, 5.848], [11.916, 5.063, 2.576], [9.408, 11.905, 7.0], [10.179, 2.088, 5.143], [5.13, 1.117, 9.967], [10.043, 6.947, 4.122], [6.568, 0.369, 7.627], [9.891, 6.848, 7.242], [4.577, 4.533, 3.606], [1.082, 5.181, 11.742]], "W": [[10.737, 10.131, 11.613], [7.473, 1.057, 4.941], [10.282, 3.783, 7.625], [9.711, 3.909, 3.002], [0.426, 8.641, 5.784], [11.133, 0.185, 2.073], [8.619, 10.723, 1.23], [8.821, 3.473, 0.146], [4.825, 6.943, 2.027], [5.072, 11.752, 5.478], [4.04, 7.736, 8.148], [10.676, 0.011, 9.415], [2.934, 6.671, 5.226], [0.425, 8.023, 10.72], [8.336, 2.071, 9.535], [5.704, 1.804, 3.109], [6.811, 8.423, 1.395], [8.051, 11.467, 10.2], [10.33, 5.55, 11.89], [6.348, 3.66, 10.898], [9.956, 9.452, 5.709], [8.518, 6.065, 1.973], [1.682, 1.168, 9.042], [2.456, 6.06, 2.438], [9.371, 11.397, 3.965], [1.395, 6.765, 7.551], [6.533, 11.111, 2.864], [11.499, 2.807, 0.987], [11.09, 9.166, 8.411], [8.391, 9.664, 8.072], [5.76, 9.983, 9.324], [0.528, 11.171, 7.13], [1.325, 3.858, 8.496], [2.29, 3.541, 1.925], [3.33, 4.523, 6.757], [0.456, 0.579, 11.526], [0.204, 7.555, 1.344], [3.385, 11.207, 3.582], [2.463, 8.692, 3.154], [1.173, 2.365, 6.126], [6.112, 3.205, 8.394], [5.429, 8.943, 4.171], [7.423, 6.276, 11.44], [5.269, 7.836, 11.04], [3.759, 1.845, 7.435], [5.456, 6.223, 6.225], [3.606, 11.058, 8.215], [7.137, 7.5, 8.678], [7.043, 1.306, 0.363], [4.159, 5.129, 0.083], [9.558, 8.089, 0.772], [6.66, 6.532, 3.844], [3.208, 11.772, 11.349], [5.655, 9.409, 6.872], [8.671, 4.913, 9.546], [2.738, 6.113, 9.833], [8.631, 1.612, 2.422], [4.256, 9.572, 1.499], [2.699, 7.591, 0.371], [1.064, 10.602, 9.876], [11.493, 5.796, 9.239], [3.183, 9.235, 10.421], [9.634, 7.585, 9.928], [8.278, 8.923, 3.482], [2.055, 2.655, 11.209], [1.989, 0.99, 1.822], [9.729, 0.912, 11.805], [7.617, 5.086, 7.036], [7.666, 7.875, 5.956], [0.337, 2.46, 3.564]]}}, "run_times": ["tight r²SCAN relaxation in our DFT code, 6 runs (97 to 103 atoms): 40 to 116 s each on 16 vCPUs (AMD EPYC, Intel Xeon).", "r²SCAN relaxations in our DFT code at a strain of each sign, 31 runs (97 to 103 atoms): 52 to 222 s each on 16 vCPUs (AMD EPYC, Intel Xeon)."]}